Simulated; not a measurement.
{"formula": "Cs2MnP4O12", "space_group": "P2_1/c", "property": "effective masses", "method": {"name": "r²SCAN+U without spin–orbit coupling or phonons, as the bare bands' conductivity masses, averaged over each edge's carriers at 300 K", "program": "The DFT code and BoltzTraP2 26.3.1"}, "notes": ["A carrier's mass is the harmonic mean over directions.", "The distance to the next band is the least at one k-point, among the states within 0.1 eV of the edge.", "The moments are held in their order, which a real crystal may have lost at 300 K. Another order, even of nearly the same energy, can halve or double a heavy mass.", "Values are capped at 50 mₑ. A heavier mass is only rough, and the interpolation's noise can make it far too light.", "These masses can depend strongly on the U, and with the same U two codes differed by a quarter in one of our tests. Real carriers in such a crystal may hop as small polarons, which are left out.", "The remaining notes are on the crystal's structure and ground state.", "In our tests on oxides of divalent Mn or Ni, the gap in r²SCAN with a U was mostly too narrow, by up to 1.8 eV.", "r²SCAN+U can choose the wrong magnetic order, or give one to a crystal that really has none."], "caution": "Some of these results are doubtful; see the notes after them.", "values": {"electron_mass_mₑ": 0.5, "electron_masses_by_direction_mₑ": {"at 11° from a": 0.48, "at 11° from the normal to the ab plane": 0.51, "along b": 0.52}, "electron_density_of_states_mass_mₑ": 0.5, "effective_density_of_conduction_states_at_300_K_per_cm3": 8.8e+18, "conduction_bottom_at": "Γ", "distance_to_the_next_conduction_band_of_its_spin_eV": 0.7, "hole_mass_mₑ": 48, "hole_masses_by_direction_mₑ": {"at 3° from c": 18, "at 3° from the normal to the bc plane": "over 50", "along b": "over 50"}, "hole_density_of_states_mass_mₑ": 14, "effective_density_of_valence_states_at_300_K_per_cm3": 1.3e+21, "valence_top_at": "Γ", "distance_to_the_next_valence_band_of_its_spin_eV": 0.0}, "structure": {"cell": {"a": 7.996, "b": 13.307, "c": 12.618, "beta": 116.21}, "sites": [["Cs", "4e", 0.0606, 0.1216, 0.1353], ["Cs", "4e", 0.429, 0.1254, 0.8431], ["Mn", "4e", 0.2465, 0.1448, 0.4865], ["P", "4e", 0.0831, 0.5922, 0.9132], ["P", "4e", 0.1088, 0.6876, 0.7034], ["P", "4e", 0.4273, 0.6738, 0.331], ["P", "4e", 0.4466, 0.574, 0.1215], ["O", "4e", 0.0596, 0.2461, 0.3466], ["O", "4e", 0.0867, 0.0155, 0.3828], ["O", "4e", 0.0931, 0.1366, 0.5938], ["O", "4e", 0.1149, 0.5977, 0.6364], ["O", "4e", 0.1536, 0.6619, 0.8378], ["O", "4e", 0.2413, 0.6171, 0.0427], ["O", "4e", 0.2932, 0.7482, 0.229], ["O", "4e", 0.3339, 0.6231, 0.3946], ["O", "4e", 0.392, 0.2274, 0.1004], ["O", "4e", 0.4147, 0.1429, 0.3899], ["O", "4e", 0.4525, 0.0362, 0.6046], ["O", "4e", 0.4623, 0.5885, 0.2519]], "relaxed_in": "r²SCAN+U (U = 1.7 eV on Mn)", "starting_structure": "a measured one from the Crystallography Open Database"}, "ground_state": {"method": "r²SCAN+U", "program": "dft", "energy_above_hull_meV_per_atom": 0, "magnetic_order": "antiferromagnetic"}, "notes_on_the_results": {"notes": ["Holes, whose edge lies at Γ: 18.0 mₑ at 3° from c, 140 at 3° from the normal to the bc plane and over 25000 along b, with a harmonic mean of 47.7. Their density-of-states mass, with all bands and valleys, is 14.2 mₑ. At the edge's own wavevector, the next band of its spin lies 0.06 eV lower. Among the states within 0.1 eV of the edge, that vertical distance falls to zero.", "The interpolation failed our checks on a uniform k-mesh of 48 points, so these masses are from one of 144, with any finer points near the band edges."], "on_the_method": {"known_error": "We have no test on magnets or on bands as narrow as its holes', whose masses depend strongly on the functional and the U, and whose real carriers often hop as small polarons."}}, "run_times": {"this_property": ["r²SCAN+U single point with band energies, 20 runs (76 atoms, 45 k-points, spin-polarised): from 81 s (bands at 1 k-point) to 19 min (bands at 160 k-points) on 16 vCPUs, summing to 3.3 h.", "BoltzTraP2, band interpolation and Boltzmann transport, 2 runs (76 atoms, 12 bands): 4 s (301 irreducible k-points) and 27 s (832 irreducible k-points) on 4 vCPUs (Intel Xeon).", "Together these used 53 vCPU-hours."]}}